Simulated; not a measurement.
{"formula": "Cu2ZnSiS4", "space_group": "Pmn2_1", "property": "pair of antisites", "of": {"defect": "Cu and Zn on each other's sites", "charge": 0}, "method": {"name": "r²SCAN supercell, relaxed in a fixed cell", "program": "dft", "known_error": "It wasn't checked against measurement; in seven tests a larger cell changed it by up to 0.34 eV, and may change it by more where the two atoms aren't neighbours or leave their sites."}, "notes": ["Two nearby atoms of unlike elements, from among Cu, Si and Zn, were exchanged in a supercell of 64 atoms that repeats every 11.5 Å, and all atoms were relaxed in the fixed cell.", "Only the neutral defect was calculated, though in a crystal with a gap a charged one may cost less.", "The remaining notes are on the crystal's structure and ground state.", "r²SCAN puts Cu's and Ag's filled d levels too high, so such a compound's gap is typically 0.6 to 1.1 eV too narrow, and can close."], "structure": {"cell": {"a": 7.311, "b": 6.411, "c": 6.116}, "sites": [["Cu", "4b", 0.248, 0.1718, 0], ["Zn", "2a", 0, 0.3482, 0.4907], ["Si", "2a", 0, 0.6703, 0.9897], ["S", "2a", 0, 0.3554, 0.8739], ["S", "2a", 0, 0.6803, 0.3405], ["S", "4b", 0.2371, 0.8341, 0.8712]], "relaxed_in": "r²SCAN", "starting_structure": "a measured one from the Crystallography Open Database"}, "values": {"energy_to_exchange_two_nearby_atoms_eV": 0.22}, "ground_state": {"method": "r²SCAN", "program": "dft", "energy_above_hull_meV_per_atom": 0, "magnetic_order": "none"}, "notes_on_the_results": {"notes": ["The cheapest pair is Cu–Zn (3.59 Å), whose exchange takes 0.22 eV.", "The mean distance to the atoms that were nearest to each site goes from 2.29 to 2.33 Å with Zn on Cu's site (4 S) and from 2.35 to 2.31 Å with Cu on Zn's site (4 S).", "The crystal's gap in r²SCAN is 1.79 eV, and the swap leaves no level deep in it, and no free electrons or holes.", "A learned potential (PET-OMat) gave DFT its first guesses, and found no other low minimum by pushing the atoms around this pair, leaving aside any in which it goes back. Also relaxed: Cu–Zn (3.78 Å), 0.03 eV higher; Cu–Zn (3.68 Å), 0.03 eV higher; Cu–Zn (3.81 Å), 0.06 eV higher. Further pairs were relaxed only with that potential, which puts Si–Zn (3.66 Å), Si–Zn (3.68 Å), Si–Zn (3.70 Å) and 4 more higher, though it can misrank them."]}, "run_times": {"this_property": ["The learned potential PET-OMat, relaxations of a supercell with an antisite pair (64 atoms, 11 defect positions): 25 s on 16 vCPUs (Intel Xeon).", "r²SCAN relaxation in a fixed cell, 5 runs (64 atoms, 8 k-points, 4 steps): 2.0 to 2.8 min each on 16 vCPUs, summing to 12 min.", "r²SCAN single point, 12 runs (64 atoms): from 58 s (16 k-points) to 2.3 min (8 k-points, spin-polarised) on 16 vCPUs (AMD EPYC), summing to 19 min.", "r²SCAN single point, 2 runs (16 atoms): 9 s (32 k-points) and 14 s (64 k-points) on 4 vCPUs (AMD EPYC).", "Together these used 8.4 vCPU-hours.", "Its runs, timed or not, include those on the perfect crystal."]}}